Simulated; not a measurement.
{"formula": "CoS2", "space_group": "Pnma", "property": "relaxed structure and formation energy", "method": {"name": "r²SCAN", "program": "dft", "known_error": "On compounds other than oxides and halides in our tests, it missed measured formation enthalpies by 0.06 eV per atom and volumes by 1.6% on average. Its competing phases and elements may have used any of our builds. Put on one zero, their energies agreed within 0.13 meV per atom in nine of ten, but about one magnetic run in fifty ended in another state."}, "notes": ["A learned potential took the relaxation's first steps, and DFT finished it. No distortion of lower symmetry was looked for, except any that an order of spins or orbitals brings, so the crystal may be unstable against one.", "The hull is built from a list of measured and predicted phases of these elements, in the same method. Most of those were relaxed by a learned potential and then loosely by DFT, which in a few left the potential's cell as it was.", "In our tests the cohesive energies of 22 transition metals missed by 0.4 eV per atom on average, and a compound carries its elements' errors in proportion.", "A label such as Co1 counts that element's sites, in the structure's order."], "caution": "Some of these results are doubtful; see the notes after them.", "values": {"formation_energy_eV_per_atom": -0.426, "energy_above_hull_meV_per_atom": 34, "cohesive_energy_eV_per_atom": 3.97, "band_gap_eV": 0.13, "gap_is_direct": false, "least_direct_gap_eV": 0.44, "density_g_per_cm3": 4.68, "volume_Å3_per_atom": 14.55, "magnetic_order": "none", "dimensions_of_bonding": 3, "is_polar": false, "nearest_neighbours_Å": {"Co–S": 2.19, "S–S": 2.2}, "neighbours": {"Co1": "6 S at 2.22 to 2.27 Å [CoS₆ octahedron, angles 80 to 99°]", "Co2": "6 S at 2.19 to 2.32 Å [CoS₆ octahedron, angles 83 to 97°]", "S1": "3 Co (1 at 2.22 and 2 at 2.25 Å)", "S2": "3 Co (1 at 2.19 and 2 at 2.23 Å) and 1 S at 2.20 Å", "S3": "1 S at 2.20 Å and 3 Co (2 at 2.25 and 1 at 2.32 Å)", "S4": "3 Co (1 at 2.24 and 2 at 2.27 Å)"}, "shortest_distances_of_other_pairs_Å": {"Co–Co": 3.35}, "lowest_mixture_of_other_formulas": [{"formula": "Co3S8", "space_group": "R-3", "share_of_atoms": 0.611, "formation_energy_eV_per_atom": -0.362, "structure_is_by_analogy": true}, {"formula": "Co3S4", "space_group": "Fd-3m", "share_of_atoms": 0.389, "formation_energy_eV_per_atom": -0.541, "structure_is_from": "the Materials Project"}], "energy_above_that_mixture_meV_per_atom": 6}, "measured": ["Measured on CoS2 (Pa-3): band gap 0 eV (a metal, no gap).", "Measured on CoS2 (cattierite, Pa-3): density 4.8213 g/cm³ (X-ray density).", "Measured on CoS2 (cattierite, Pa-3): density 4.82 g/cm³ (natural mineral, minor Ni and Fe).", "Measured on CoS2 (cattierite, Pa-3): density 4.82 g/cm³ (from X-ray cell).", "Measured on CoS2 (Pa-3): formation enthalpy -142 kJ/mol.", "Measured on CoS2 (cubic, Pa-3): formation enthalpy -153.1 kJ/mol (298 K).", "Measured on CoS2 (pyrite, Pa-3): formation enthalpy -36.6 kcal/mol (298 K).", "Measured on CoS2 (Pa-3): volume 14.16 Å³/atom (295 K, diffraction)."], "structure": {"cell": {"a": 19.136, "b": 3.349, "c": 5.447}, "sites": [["Co", "4c", 0.0759, 0.25, 0.0709], ["Co", "4c", 0.3039, 0.25, 0.0444], ["S", "4c", 0.1236, 0.25, 0.4418], ["S", "4c", 0.2649, 0.25, 0.6661], ["S", "4c", 0.3576, 0.25, 0.4267], ["S", "4c", 0.4924, 0.25, 0.717]], "relaxed_in": "r²SCAN", "before_relaxation": {"source": "a guess, made by putting other elements into another crystal's structure, and relaxing or resizing it with learned potentials", "space_group": "Pnma", "cell": {"a": 18.902, "b": 3.377, "c": 5.446}, "sites": [["Co", "4c", 0.0745, 0.25, 0.0834], ["Co", "4c", 0.3051, 0.25, 0.0523], ["S", "4c", 0.1224, 0.25, 0.4545], ["S", "4c", 0.265, 0.25, 0.6751], ["S", "4c", 0.3581, 0.25, 0.4414], ["S", "4c", 0.4948, 0.25, 0.7174]]}}, "notes_on_the_results": {"notes": ["With a gap as narrow as this crystal's, r²SCAN can put the wrong valley lowest, as it does in Ge.", "Through its 6 S, Co1 shares edges with 4 Co, and corners with 4 Co (Co–S–Co 119 to 124°). Through its 6 S, Co2 shares edges with 2 Co, and corners with 8 Co (Co–S–Co 119 to 124°).", "The formation energy is relative to ferromagnetic fcc Co (lower in r²SCAN than its usual form) and orthorhombic S₈.", "The crystal lies 34 meV per atom above another structure of this formula, a measured one (COD 9007682) in space group Pa-3. That structure has a formation energy of −0.460 eV per atom and 14.1 Å³ per atom, and is listed with 12 atoms in its primitive cell. On its own mesh of k-points, that structure's gap is zero in r²SCAN (a full calculation may find another magnetic order, and a gap that differs by about 1 eV).", "The relaxed crystal is itself among the listed phases, one built by analogy with a form of IrS₂.", "No lower state came from starting with parallel or opposed spins.", "The band gap is indirect, from a point near k = (0, 0.12, 0) to a point near k = (0, 0.39, 0.41). The least direct gap lies at a point near k = (0.15, 0.2, 0). Here k is in the reciprocal axes of the conventional cell.", "In r²SCAN, a gap as narrow as this crystal's is often half the real one, or less."]}, "run_times": {"relaxation_and_ground_state": ["The learned potential PET-OMat, first guess at the structure, which DFT may not use (24 atoms): 10 s on 4 vCPUs (AMD EPYC).", "r²SCAN single point, 2 runs (24 atoms): 19 s (56 k-points, light settings) and 60 s (30 k-points, spin-polarised) on 4 vCPUs (Intel Xeon).", "r²SCAN single point, 10 runs (24 atoms): from 6 s (120 k-points) to 47 s (120 k-points, spin-polarised, light settings) on 16 vCPUs, summing to 4.7 min.", "r²SCAN relaxation (24 atoms, 120 k-points, 6 steps): 29 s on 16 vCPUs (Intel Xeon).", "r²SCAN single point with band energies, 3 runs (24 atoms, 60 k-points): from 12 s (bands at 95 k-points) to 16 s (bands at 24 k-points) on 16 vCPUs, summing to 41 s.", "Together these used 1.7 vCPU-hours."]}}